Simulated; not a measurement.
{"property": "hyperfine couplings of a paramagnetic defect, as ESR and ENDOR would see them", "host": "4H-SiC", "formula": "SiC", "defect": "Mg on a site of Si next to Mg on a site of Si", "symbol": "Mg_Si–Mg_Si", "charge": 1, "spin_S": "5/2", "lies_on": "the hexagonal site of Si and the quasi-cubic site of Si", "method": "Every coupling is calculated by DFT, and not measured, in the plane-wave PAW program VASP 6.6.1 (a patched build), with the tensors as in Szász, Hornos, Marsman and Gali (Phys. Rev. B 88, 075202). Each is under its method's name: the screened hybrid HSE06; DD-PBE0, an unscreened hybrid with a share of 1/ε∞ = 0.151 of exact exchange (with ε∞ from r²SCAN in our DFT code); the meta-GGA r²SCAN; or the GGA PBEsol. With less exact exchange a trapped carrier tends to spread further. The cell has 160 sites, on r²SCAN's lattice from our DFT code, with the Γ point alone, a cutoff of 405 eV and the PAW files C, Mg_pv and Si_GW. The starting structure and the spin came from an earlier search over sites, shapes and spins, in r²SCAN and HSE06 in our DFT code. HSE06 relaxed it at that spin, aiming at forces under 0.05 eV/Å. Each method was then made self-consistent at that one structure and spin, from HSE06's orbitals. To show the one k-point's error, which is probably smaller in the hybrids, PBEsol was also run on a 2×2×2 Monkhorst–Pack mesh. The contact term includes VASP's perturbative term for the core's polarisation at C, which VASP finds with a GGA's potential in every method. It leaves out the frozen core's polarisation at Mg and Si. The calculation is scalar-relativistic, with no spin–orbit coupling, and so has no g shift and no orbital term. It has no vibrations either. Nuclear spins, moments and abundances are from EasySpin's table, after Stone (IAEA INDC(NDS)-0658 and 0650).", "lab_check": "For nuclei other than transition-metal guests' own, the method passed its check against 73 measured couplings of 45 centres: HSE06's median error in a coupling's size was 7%, with 65 within 30%. DD-PBE0's was 7%, r²SCAN's 10% and PBEsol's 19%. HSE06's median error in 16 measured quadrupole couplings' sizes was 8%, and 58 of 71 centres had the point group of their source's model. Signs weren't checked, and many of the measured values were read from abstracts or from others' tables. Another 8 measured centres have no finished calculation.", "known_error": "In tests in HSE06 on a few centres, the largest coupling of the atom with the most spin changed by up to 7% in a cell twice as large (5 centres, in SiC, AlN, Si₃N₄ and HfO₂), by up to 3% with a higher cutoff and finer grids (9 centres), and by under 1% when relaxed further (10). In the first two of those tests, weaker couplings changed by up to 11% and 6%. All of those were at the Γ point. For five more centres in smaller cells of InGaZnO₄, In₂O₃ and ZnO, three of them at a mean-value point, the higher cutoff and finer grids changed none by over 4%. In narrower gaps the spin reaches further, and the errors are larger: for Se⁺ in Si, in PBEsol, 512 sites on a mesh changed the nearest Si's coupling by about 20%, and a weaker one by over a factor of two. Each PAW file was tested on a few small radicals or free ions, against all-electron X2C in PySCF in the same functional, with the coupling's operator by our own code. Each isotope below has VASP's error in a for the worst test with s-like spin, and for the worst with pure p or d spin, whose a comes from polarisation alone, where there was such a test. Those errors are percentages of the all-electron HSE06 value, and a positive one lies on the side away from zero. With p or d spin, much of r²SCAN's and PBEsol's difference from HSE06 in a is this error in the core's treatment, so b and the atoms' spins compare the functionals more fairly. The field gradients weren't tested in that way. Quadrupole couplings of B, Zn, Ga, Ge and In may be somewhat off. Searching 61 defects again, with three times the random moves, found a lower state at 7 of their 183 stable charges (4%).", "definitions": "Couplings are for H = S·A·I, with the state's whole spin S, and include the sign of the isotope's magnetic moment. The isotropic part a is the contact term. The axial part b is half of the dipolar principal value of largest size, so an axial tensor has a + 2b along its axis and a − b across it. At g = 2, 28.0 MHz splits a line by 1 mT. Vzz is the electric field gradient's principal value of largest size, and η is |Vxx − Vyy|/|Vzz|. In the methods other than HSE06, b and Vzz are from the principal values whose axes lie nearest to HSE06's. An atom's spin is the net spin, in electrons, of all the space that is nearer to it than to any other atom, so a vacancy's is shared among its neighbours. The parts by angular momentum are those within its PAW sphere, which misses much of a diffuse orbital and can take in some of a neighbour's. Places are in Å from the defect's middle. They and the axes are in the Cartesian frame of the primitive cell below. A small v is a vacancy.", "notes": ["Another state, with Sz = 1/2, was relaxed too, and in HSE06 lies 0.05 eV above this one. That one has opposed spins, and so is a mixture of spin states, whose own energies usually lie further apart.", "In PBEsol and PBEsol on the mesh a level is partly filled, or a filled one lies above an empty one, so there the state isn't a gapped ground state at this spin."], "structure_in_HSE06": {"in_words": "One Mg lies on a 4-fold site of Si, with 4 C at 2.08 to 2.13 Å. One Mg lies on a 4-fold site of Si, with 4 C at 2.06 to 2.13 Å. Those two atoms are 3.10 Å apart.", "atoms_as_element_x_y_z_spin": ["Mg -0.77 0.44 -1.27 0.13", "Mg 0.77 -0.44 1.27 0.14", "C -0.97 0.56 0.79 0.66", "C 0.75 -0.43 3.38 0.32", "C -2.51 1.45 -1.92 0.39", "C -0.79 -1.57 -1.93 0.46", "C 0.75 -2.45 0.59 0.50", "C 0.97 1.47 -1.93 0.46", "C 2.51 0.58 0.59 0.50"]}, "spin_on_all_atoms_by_element": {"HSE06": {"C": 4.59, "Mg": 0.27, "Si": 0.14}, "DD-PBE0": {"C": 4.54, "Mg": 0.26, "Si": 0.2}, "r²SCAN": {"C": 4.62, "Mg": 0.26, "Si": 0.12}, "PBEsol": {"C": 4.42, "Mg": 0.24, "Si": 0.34}, "PBEsol on the mesh": {"C": 4.39, "Mg": 0.26, "Si": 0.35}}, "isotopes": {"²⁵Mg": {"I": "5/2", "γ/2π_MHz/T": -2.608, "Q_barn": 0.199, "natural_abundance_percent": 10.0, "tests_on_radicals": {"with s-like spin": {"all_electron_a_in_HSE06_MHz": -177, "VASP's_error_percent": {"HSE06": 0, "r²SCAN": -6, "PBEsol": 0}}, "VASP's_error_in_b_in_HSE06_percent": 1}}, "¹³C": {"I": "1/2", "γ/2π_MHz/T": 10.708, "natural_abundance_percent": 1.07, "tests_on_radicals": {"with s-like spin": {"all_electron_a_in_HSE06_MHz": 288, "VASP's_error_percent": {"HSE06": 1, "r²SCAN": 9, "PBEsol": 5}}, "with pure p spin": {"all_electron_a_in_HSE06_MHz": 83.2, "VASP's_error_percent": {"HSE06": 5, "r²SCAN": 40, "PBEsol": 19}}, "VASP's_error_in_b_in_HSE06_percent": 3}}, "²⁹Si": {"I": "1/2", "γ/2π_MHz/T": -8.465, "natural_abundance_percent": 4.6832, "tests_on_radicals": {"with s-like spin": {"all_electron_a_in_HSE06_MHz": -416, "VASP's_error_percent": {"HSE06": 1, "r²SCAN": -5, "PBEsol": 2}}, "with pure p spin": {"all_electron_a_in_HSE06_MHz": -145, "VASP's_error_percent": {"HSE06": 3, "r²SCAN": -15, "PBEsol": 8}}, "VASP's_error_in_b_in_HSE06_percent": -1}}}, "about_the_shells": "No symmetry was imposed on the runs. The approximate point group has those of the crystal's operations that keep the nearby atoms within 0.07 Å (0.2 Å in a flexible network, if its bonds match), and the main spins and their couplings within 15%, in HSE06 or on a mesh if one was run. Spins and tensors are averaged over it, since the supercell and its k-point often have less symmetry than the defect. Where they split like nuclei by more than that, the group found is too low. A shell is the nuclei of one element that lie about as far from the defect's middle and whose principal values match within about 5% of the largest, by symmetry or by chance. Its values are their mean, and its place, neighbours and axis are those of one of them. Only the defect's own atoms, those with the most spin and the most strongly coupled are given, and none that lies nearly as close to the defect's image in the next cell. The values are for one frozen structure, whose spin can be gathered on fewer atoms than ESR finds. A real centre that hops or tunnels between like distortions shows their average, and one on another of the host's sites may differ.", "approximate_point_group": "Cs", "shells": [{"nucleus": "²⁵Mg", "count": 2, "role": "the defect's own", "place_Å": "-0.77 0.44 -1.27", "from_the_nearest_atom_with_the_most_spin_Å": 2.08, "neighbours": "4 C at 2.08 to 2.13 Å", "spin_on_each_atom": {"HSE06": 0.134, "DD-PBE0": 0.131, "r²SCAN": 0.128, "PBEsol": 0.121, "PBEsol on the mesh": 0.129}, "spin_in_its_sphere_in_HSE06": {"s": -0.01, "p": 0.05, "d": 0.019}, "isotropic_a_MHz": {"HSE06": 5.07, "DD-PBE0": 4.03, "r²SCAN": 2.95, "PBEsol": 1.69, "PBEsol on the mesh": 1.51}, "axial_b_MHz": {"HSE06": 0.46, "DD-PBE0": 0.42, "r²SCAN": 0.42, "PBEsol": 0.34, "PBEsol on the mesh": 0.31}, "principal_values_in_HSE06_MHz": [5.98, 4.82, 4.41], "axis_of_b_in_HSE06": "0.35 -0.20 0.92", "quadrupole_coupling_eQVzz/h_MHz": {"HSE06": -6.75, "DD-PBE0": -5.95, "r²SCAN": -5.56, "PBEsol": -4.33, "PBEsol on the mesh": -4.01}, "η_in_HSE06": 0.2}, {"nucleus": "¹³C", "count": 1, "role": "the one with the most spin in HSE06", "place_Å": "-0.97 0.56 0.79", "neighbours": "2 Si at 1.81 to 1.82 Å and 2 Mg at 2.06 to 2.08 Å", "spin_on_each_atom": {"HSE06": 0.66, "DD-PBE0": 0.645, "r²SCAN": 0.665, "PBEsol": 0.604, "PBEsol on the mesh": 0.608}, "spin_in_its_sphere_in_HSE06": {"s": 0.018, "p": 0.356}, "isotropic_a_MHz": {"HSE06": 8.07, "DD-PBE0": 7.07, "r²SCAN": 18.4, "PBEsol": 7.0, "PBEsol on the mesh": 7.78}, "core's_part_of_a_in_HSE06_MHz": -14.6, "axial_b_MHz": {"HSE06": 10.0, "DD-PBE0": 9.51, "r²SCAN": 10.1, "PBEsol": 7.84, "PBEsol on the mesh": 7.96}, "principal_values_in_HSE06_MHz": [28.1, -3.89, 0.0], "axis_of_b_in_HSE06": "0.59 -0.34 0.73"}, {"nucleus": "¹³C", "count": 2, "place_Å": "2.51 0.58 0.59", "from_the_nearest_atom_with_the_most_spin_Å": 3.48, "neighbours": "3 Si at 1.86 Å and 1 Mg at 2.13 Å", "spin_on_each_atom": {"HSE06": 0.5, "DD-PBE0": 0.465, "r²SCAN": 0.464, "PBEsol": 0.383, "PBEsol on the mesh": 0.393}, "spin_in_its_sphere_in_HSE06": {"s": 0.015, "p": 0.273}, "isotropic_a_MHz": {"HSE06": 8.25, "DD-PBE0": 6.85, "r²SCAN": 14.0, "PBEsol": 5.16, "PBEsol on the mesh": 5.31}, "core's_part_of_a_in_HSE06_MHz": -11.2, "axial_b_MHz": {"HSE06": 9.43, "DD-PBE0": 8.76, "r²SCAN": 8.96, "PBEsol": 6.89, "PBEsol on the mesh": 7.17}, "principal_values_in_HSE06_MHz": [27.1, -1.24, -1.11], "axis_of_b_in_HSE06": "0.83 0.47 -0.30"}, {"nucleus": "¹³C", "count": 2, "place_Å": "-0.79 -1.57 -1.93", "from_the_nearest_atom_with_the_most_spin_Å": 3.46, "neighbours": "3 Si at 1.84 to 1.86 Å and 1 Mg at 2.11 Å", "spin_on_each_atom": {"HSE06": 0.463, "DD-PBE0": 0.432, "r²SCAN": 0.43, "PBEsol": 0.358, "PBEsol on the mesh": 0.372}, "spin_in_its_sphere_in_HSE06": {"s": 0.013, "p": 0.253}, "isotropic_a_MHz": {"HSE06": 7.8, "DD-PBE0": 6.39, "r²SCAN": 12.5, "PBEsol": 4.74, "PBEsol on the mesh": 4.92}, "core's_part_of_a_in_HSE06_MHz": -10.4, "axial_b_MHz": {"HSE06": 8.69, "DD-PBE0": 8.09, "r²SCAN": 8.22, "PBEsol": 6.41, "PBEsol on the mesh": 6.71}, "principal_values_in_HSE06_MHz": [25.2, -1.12, -0.65], "axis_of_b_in_HSE06": "0.01 0.95 0.30"}, {"nucleus": "¹³C", "count": 1, "place_Å": "-2.51 1.45 -1.92", "from_the_nearest_atom_with_the_most_spin_Å": 3.24, "neighbours": "3 Si at 1.85 Å and 1 Mg at 2.11 Å", "spin_on_each_atom": {"HSE06": 0.392, "DD-PBE0": 0.378, "r²SCAN": 0.37, "PBEsol": 0.338, "PBEsol on the mesh": 0.32}, "spin_in_its_sphere_in_HSE06": {"s": 0.013, "p": 0.217}, "isotropic_a_MHz": {"HSE06": 7.96, "DD-PBE0": 6.69, "r²SCAN": 11.6, "PBEsol": 5.18, "PBEsol on the mesh": 5.17}, "core's_part_of_a_in_HSE06_MHz": -8.91, "axial_b_MHz": {"HSE06": 7.25, "DD-PBE0": 6.94, "r²SCAN": 6.87, "PBEsol": 5.86, "PBEsol on the mesh": 5.64}, "principal_values_in_HSE06_MHz": [22.5, 0.9, 0.53], "axis_of_b_in_HSE06": "0.83 -0.48 0.29"}, {"nucleus": "¹³C", "count": 1, "place_Å": "0.75 -0.43 3.38", "from_the_nearest_atom_with_the_most_spin_Å": 3.26, "neighbours": "3 Si at 1.84 to 1.85 Å and 1 Mg at 2.11 Å", "spin_on_each_atom": {"HSE06": 0.32, "DD-PBE0": 0.303, "r²SCAN": 0.289, "PBEsol": 0.253, "PBEsol on the mesh": 0.28}, "spin_in_its_sphere_in_HSE06": {"s": 0.011, "p": 0.177}, "isotropic_a_MHz": {"HSE06": 7.75, "DD-PBE0": 6.33, "r²SCAN": 9.65, "PBEsol": 4.42, "PBEsol on the mesh": 5.46}, "core's_part_of_a_in_HSE06_MHz": -7.27, "axial_b_MHz": {"HSE06": 5.8, "DD-PBE0": 5.4, "r²SCAN": 5.2, "PBEsol": 4.1, "PBEsol on the mesh": 4.59}, "principal_values_in_HSE06_MHz": [19.4, 1.98, 1.92], "axis_of_b_in_HSE06": "-0.03 0.02 1.00"}, {"nucleus": "²⁹Si", "count": 2, "place_Å": "0.78 -2.26 -1.26", "from_the_nearest_atom_with_the_most_spin_Å": 3.89, "neighbours": "4 C at 1.84 to 1.88 Å", "spin_on_each_atom": {"HSE06": 0.008, "DD-PBE0": 0.011, "r²SCAN": 0.004, "PBEsol": 0.016, "PBEsol on the mesh": 0.017}, "spin_in_its_sphere_in_HSE06": {"s": -0.006, "p": -0.008, "d": 0.018}, "isotropic_a_MHz": {"HSE06": 10.7, "DD-PBE0": 9.29, "r²SCAN": 9.53, "PBEsol": 6.37, "PBEsol on the mesh": 6.11}, "axial_b_MHz": {"HSE06": -0.2, "DD-PBE0": -0.19, "r²SCAN": -0.18, "PBEsol": -0.21, "PBEsol on the mesh": -0.14}, "principal_values_in_HSE06_MHz": [11.1, 10.7, 10.4]}, {"nucleus": "¹³C", "count": 2, "place_Å": "0.76 -4.03 -1.87", "from_the_nearest_atom_with_the_most_spin_Å": 5.58, "neighbours": "4 Si at 1.88 to 1.89 Å", "spin_on_each_atom": {"HSE06": 0.107, "DD-PBE0": 0.106, "r²SCAN": 0.108, "PBEsol": 0.1, "PBEsol on the mesh": 0.102}, "spin_in_its_sphere_in_HSE06": {"s": 0.004, "p": 0.065}, "isotropic_a_MHz": {"HSE06": 3.19, "DD-PBE0": 2.65, "r²SCAN": 4.34, "PBEsol": 1.86, "PBEsol on the mesh": 2.81}, "core's_part_of_a_in_HSE06_MHz": -2.7, "axial_b_MHz": {"HSE06": 2.06, "DD-PBE0": 2.01, "r²SCAN": 2.02, "PBEsol": 1.72, "PBEsol on the mesh": 1.84}, "principal_values_in_HSE06_MHz": [7.32, 1.5, 0.76], "axis_of_b_in_HSE06": "-0.22 0.93 0.28"}], "zero_field_splitting": {"about": "It's for H = D(Sz² − S(S+1)/3) + E(Sx² − Sy²), and has only the electrons' magnetic dipole interaction, in one spin-polarised determinant. That leaves out spin–orbit coupling, which matters beside heavier atoms, or where two spins share one atom or a diatomic. It isn't corrected for spin contamination, which can change it by tens of per cent. A D or an E under about 150 MHz can be wholly the supercell's, and where E is near D/3, D's sign means little. Unless symmetry makes it zero, a small E beside a large D is rough, and is given only as a bound. It missed its check against 8 measured centres in diamond, SiC and h-BN: HSE06's median error in D's size was 42%, with 6 too large, and PBEsol's was 23%.", "D_MHz": {"HSE06": -218, "DD-PBE0": -218, "r²SCAN": -226, "PBEsol": -202}, "size_of_E_MHz": {"HSE06": 41, "DD-PBE0": 52, "r²SCAN": 53, "PBEsol": 62}}, "agreement_between_methods": {"about": "Each is against HSE06. The overlap is 1 − Σ|s − s′|/Σ(|s| + |s′|) over all atoms, and is 1 where their spins are the same. The counts and the mean are over the shells above that have a principal value of 5 MHz or more in HSE06, and the mean is of the changes' sizes, in the principal value whose axis lies nearest to that of HSE06's largest.", "DD-PBE0": {"overlap_of_the_atoms'_spins": 0.96, "shells_with_the_same_sign_of_a": "8 of 8", "same_strongest_shell": true, "mean_change_in_the_largest_principal_value_percent": 11}, "r²SCAN": {"overlap_of_the_atoms'_spins": 0.96, "shells_with_the_same_sign_of_a": "8 of 8", "same_strongest_shell": true, "mean_change_in_the_largest_principal_value_percent": 19}, "PBEsol": {"overlap_of_the_atoms'_spins": 0.87, "shells_with_the_same_sign_of_a": "8 of 8", "same_strongest_shell": true, "mean_change_in_the_largest_principal_value_percent": 33}}, "host_crystal": {"space_group": "P6_3mc", "primitive_cell_Å": ["3.0779 0.0000 0.0000", "-1.5390 2.6655 0.0000", "0.0000 0.0000 10.0772"], "supercell_matrix": [[0, 4, 0], [2, -1, -1], [-5, -2, 0]], "nearest_image_Å": 12.3}, "run_times": ["a rough start in PBEsol or PBEsol+U, an HSE06 relaxation, and the couplings in HSE06 and then in the three other methods, and in PBEsol on a mesh, in VASP (160 atoms): 5,908 s on 16 vCPUs (AMD EPYC).", "a rough start in PBEsol or PBEsol+U and an HSE06 relaxation of the other state, in VASP (160 atoms): 2,428 s on 16 vCPUs (Intel Xeon)."]}